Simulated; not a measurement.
{"formula": "BiSb3Te3S3", "space_group": "Cm", "property": "Seebeck coefficient against doping and temperature", "of": {"carriers": "holes"}, "method": {"name": "Boltzmann equation at a constant relaxation time, on HSE06's bands with spin–orbit coupling, as our own script fitted them to its levels and r²SCAN's", "program": "The DFT code and BoltzTraP2 26.3.1", "known_error": "In our tests on five undoped semimetals at 300 K, it had the wrong sign in two, and missed the measured coefficients by 8 to 79 μV/K, while it gave another, Fe₂VAl, a false gap of about 1 eV. In later tests with the DFT code on ScAs and WSi₂, whose bands overlap by over 1 eV, it had the right signs, and missed their small coefficients by up to 7 μV/K. In our tests on 16 doped crystals with gaps under 1 eV in r²SCAN, it missed 66 measured coefficients by 20 μV/K in the median, and nine in ten by under 70. Our checks add no k-points between the lines that a note describes, so a value can occasionally be off by several times what they show, above all where many bands cross near an edge, as in a supercell."}, "notes": ["The undoped values hang on the gap, and the coefficient above all on the assumption that electrons and holes have the same relaxation time. At 300 K they hold only for a perfect crystal, since a real one's defects can outnumber so few carriers.", "Each mass is that of one parabolic band with as many holes and the same conductivity or Seebeck coefficient. Those are of the holes alone, and count the undoped crystal's own among them.", "The values without an axis are for grains of all orientations side by side. In so low a symmetry the axes are the conductivity's principal ones, which are found anew at each doping and temperature.", "While one sign of carrier conducts, the coefficient depends on how the relaxation time changes with energy, and not on its length. The second set of values has scattering in proportion to the density of states, which in doped crystals missed measurements by more, nearly always falling short, and sometimes had the wrong sign.", "Doping only moves the Fermi level in the static crystal's bands, which is crude at 10²¹ per cm³. Phonon drag and polarons are left out, and whether the crystal can be so doped or so heated isn't calculated.", "The remaining notes are on the crystal's structure and ground state.", "The ground state's two gaps alone don't show whether spin–orbit coupling has inverted the bands.", "Without spin–orbit coupling, the gap in r²SCAN+rVV10 of a compound of Pb, Bi or Po can be far wider than the real one, as it is in PbTe and Bi₂Te₃.", "With spin–orbit coupling a gap in r²SCAN+rVV10 is usually too narrow, unless the bands are inverted, so it needn't be nearer the real one than the gap without."], "caution": "Some of these results are doubtful; see the notes after them.", "structure": {"cell": {"a": 20.288, "b": 4.116, "c": 7.189, "beta": 97.54}, "sites": [["Bi", "2a", 0, 0, 0], ["Sb", "2a", 0.1739, 0, 0.3884], ["Sb", "2a", 0.4909, 0, 0.5049], ["Sb", "2a", 0.6637, 0, 0.9106], ["Te", "2a", 0.4063, 0, 0.7968], ["Te", "2a", 0.757, 0, 0.5866], ["Te", "2a", 0.9064, 0, 0.3058], ["S", "2a", 0.0842, 0, 0.715], ["S", "2a", 0.2341, 0, 0.0977], ["S", "2a", 0.5848, 0, 0.1845]], "relaxed_in": "r²SCAN+rVV10", "starting_structure": "a calculated one, made by putting other elements into a structure from the Materials Project or the Crystallography Open Database and relaxing it with the learned potential PET-OMat"}, "values": {"net_doping_per_cm3": [1e+18, 1e+19, 1e+20, 1e+21], "seebeck_coefficient_microvolt_per_K": {"300 K": [246, 104, 59, null], "600 K": [254, 205, 127, 63], "900 K": [29, 252, 186, 88]}, "seebeck_coefficient_with_scattering_by_density_of_states_microvolt_per_K": {"300 K": [175, 38, -9, null], "600 K": [174, 99, -2, -9], "900 K": [-3, 115, 27, -22]}, "seebeck_coefficient_by_axis_microvolt_per_K": {"best conducting": {"300 K": [244, 103, 60, null], "600 K": [242, 205, 128, 57], "900 K": [4, 244, 184, 78]}, "second": {"300 K": [247, 105, 56, null], "600 K": [261, 204, 121, 60], "900 K": [-6, 253, 179, 84]}, "third": {"300 K": [249, 105, 59, null], "600 K": [277, 208, 136, 83], "900 K": [206, 273, 205, 114]}}, "conductivity_over_relaxation_time_1e18_per_ohm_m_s": {"300 K": [0.18, 1.4, 8.2, null], "600 K": [0.17, 1.1, 7.6, 44], "900 K": [0.52, 0.98, 6.6, 38]}, "conductivity_over_relaxation_time_by_axis_1e18_per_ohm_m_s": {"best conducting": {"300 K": [0.26, 2.0, 12, null], "600 K": [0.25, 1.7, 11, 63], "900 K": [0.81, 1.4, 9.6, 54]}, "second": {"300 K": [0.18, 1.4, 8.4, null], "600 K": [0.17, 1.2, 7.7, 40], "900 K": [0.53, 0.98, 6.5, 35]}, "third": {"300 K": [0.089, 0.71, 4.3, null], "600 K": [0.084, 0.59, 4.0, 28], "900 K": [0.22, 0.52, 3.6, 26]}}, "undoped_seebeck_coefficient_microvolt_per_K": {"300 K": -65, "600 K": -42, "900 K": -32}, "undoped_seebeck_coefficient_with_scattering_by_density_of_states_microvolt_per_K": {"300 K": -45, "600 K": -31, "900 K": -36}, "undoped_seebeck_coefficient_by_axis_microvolt_per_K": {"best conducting": {"300 K": -95, "600 K": -69, "900 K": -57}, "second": {"300 K": -126, "600 K": -86, "900 K": -73}, "third": {"300 K": 202, "600 K": 176, "900 K": 178}}, "undoped_conductivity_over_relaxation_time_1e18_per_ohm_m_s": {"300 K": 0.0029, "600 K": 0.11, "900 K": 0.52}, "undoped_conductivity_over_relaxation_time_by_axis_1e18_per_ohm_m_s": {"best conducting": {"300 K": 0.0045, "600 K": 0.17, "900 K": 0.82}, "second": {"300 K": 0.003, "600 K": 0.12, "900 K": 0.55}, "third": {"300 K": 0.0012, "600 K": 0.044, "900 K": 0.2}}, "undoped_carriers_of_each_sign_per_cm3": {"300 K": 7100000000000000.0, "600 K": 3.8e+17, "900 K": 2.5e+18}, "fermi_level_below_the_valence_band_top_eV": {"300 K": [0.0, 0.09, 0.28, null], "600 K": [-0.08, 0.05, 0.25, 0.49], "900 K": [-0.12, -0.02, 0.19, 0.47]}, "conductivity_mass_in_electron_masses": {"300 K": [0.16, 0.2, 0.34, null], "600 K": [0.22, 0.25, 0.37, 0.64], "900 K": [0.31, 0.33, 0.43, 0.74]}, "seebeck_mass_in_electron_masses": {"300 K": [0.14, 0.18, 0.43, null], "600 K": [0.2, 0.24, 0.52, 1.1], "900 K": [0.35, 0.38, 0.61, 1.0]}, "highest_power_factor_over_relaxation_time_1e10_W_per_m_K2_s": {"300 K": 10, "600 K": 24, "900 K": 36}, "doping_at_that_power_factor_per_cm3": {"300 K": 5e+20, "600 K": 5e+20, "900 K": 5e+20}, "seebeck_coefficient_at_that_power_factor_microvolt_per_K": {"300 K": 60, "600 K": 96, "900 K": 125}, "with_a_coefficient_of_at_least_100_microvolt_per_K": {"highest_power_factor_over_relaxation_time_1e10_W_per_m_K2_s": {"300 K": 1.5, "600 K": 24}, "doping_at_that_power_factor_per_cm3": {"300 K": 1e+19, "600 K": 4e+20}, "seebeck_coefficient_at_that_power_factor_microvolt_per_K": {"300 K": 101, "600 K": 100}}, "gap_of_these_bands_eV": 0.27}, "ground_state": {"method": "r²SCAN+rVV10", "program": "dft", "energy_above_hull_meV_per_atom": 31, "magnetic_order": "none"}, "notes_on_the_results": {"notes": ["The bands are r²SCAN's, corrected by a fit to HSE06's own levels at 36 k-points. Near the edges the fit misses a point that is left out of it by about 3 meV, on average.", "The bands have a gap of 0.27 eV, against a gap of 0.12 eV in r²SCAN with spin–orbit coupling. HSE06 was made self-consistent on a thin k-mesh, which can widen a narrow gap by about 0.05 eV.", "Within 0.3 eV of their top, the valence bands have maxima at Γ (one valley).", "The sums count the calculated bands' states within 1.2 eV of the band edges, with BoltzTraP2's limit on the Fermi function's argument (fd._FD_XMAX) set to 60. For the second set, our script finds the mean squared velocity at each energy in bins of 0.005 meV, on up to eight randomly shifted k-meshes.", "BoltzTraP2 interpolated the bands from 1,193 k-points that symmetry leaves distinct, and misses further points near the edges by about 1 meV. The crystal's lattice planes lie up to 10.1 Å apart, so each k-point near a band edge was put on a line of 16 across the zone, at right angles to those planes. As a check, the sums were repeated with lines of half as many, and with a Fourier series that is smoother from one line to the next, and on a coarser mesh of the interpolated bands, each time with other random shifts. That changes the given tables of Seebeck coefficients and conductivities by 5% or less, with a coefficient's size taken as at least 86 μV/K and at most 500.", "The undoped crystal's own electrons and holes change the coefficient by 10 μV/K or more up to 10¹⁸ per cm³ at 600 K and up to 10¹⁹ at 900 K, and the second set's often at heavier doping and lower temperature too. Those values hang on the gap, and on giving electrons and holes the same relaxation time.", "A null Seebeck coefficient at one doping is where the Fermi level would lie over 0.5 eV beyond the gap, which wasn't calculated.", "The highest power factor is sought among the dopings of 10¹⁷ to 10²¹ per cm³ that give the coefficient the carriers' own sign, and leave the Fermi level within 0.5 eV of the gap. At 300 and 600 K its coefficient is under 100 μV/K in size, so the carriers' own conduction of heat would leave a poor thermoelectric.", "The remaining notes are on the crystal's structure and ground state.", "The crystal's relaxation moved far from the starting structure."]}, "run_times": {"this_property": ["r²SCAN single point, 2 runs (10 atoms): 13 s (36 k-points) and 34 s (144 k-points) on 4 vCPUs.", "r²SCAN single point with band energies (10 atoms, 100 k-points, bands at 127 k-points): 41 s on 4 vCPUs (AMD EPYC 9R45).", "r²SCAN single point with band energies (10 atoms, 100 k-points, bands at 5 k-points): 3 s on one H100 GPU.", "r²SCAN+SOC single point with band energies, 7 runs (10 atoms, 80 k-points): from 20 s (bands at 24 k-points) to 93 s (bands at 105 k-points) on 16 vCPUs, summing to 6.5 min.", "Gaussian-process model of a hybrid's correction to the bands, 3 runs: 1 to 2 s each on 4 vCPUs (Intel Xeon), summing to 5 s.", "HSE06+SOC single point with band energies, 2 runs (10 atoms, 15 k-points, light settings): 5.7 min (bands at 12 k-points) and 7.0 min (bands at 18 k-points) on 16 vCPUs (Intel Xeon).", "r²SCAN+SOC single point with band energies, 8 runs (10 atoms, 80 k-points): from 87 s to 3.7 min (both of those: bands at 115 k-points) on 16 vCPUs (Intel Xeon), summing to 20 min.", "BoltzTraP2, band interpolation and Boltzmann transport, 4 runs (10 atoms, 14 bands): from 40 s to 76 s (both of those: 1,193 irreducible k-points) on 4 vCPUs (Intel Xeon), summing to 3.9 min.", "BoltzTraP2, band interpolation and search for valleys (10 atoms, 14 bands, 282 irreducible k-points): 12 s on 4 vCPUs (Intel Xeon).", "Together these used 11 vCPU-hours and 3 s of an H100."]}}